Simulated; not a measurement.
{"formula": "CaAuGe", "space_group": "Pnma", "property": "optical response and colour of a metal", "method": {"name": "r²SCAN", "program": "dft", "known_error": "In our tests on 21 metals, its reflectance near 633 nm missed the measured one by 4 percentage points in the median, but by 19 to 28 in copper, TiN and AuAl₂, and in an earlier test by 38 in VN."}, "notes": ["The spectrum is that of independent particles, without local fields or spin–orbit coupling. The free electrons' damping isn't calculated, but taken as 0.1 eV. The transitions between bands are smeared by 0.1 eV, and their lifetimes, which would smooth peaks and dips, are left out.", "A reflectance is a flat surface's at normal incidence, and the colour is that of its mirror reflection in daylight. They and ε are means over polarisations. The film is free-standing and has that mean ε, and the sunlight is AM1.5G. The sphere is far smaller than the wavelength, and a value for a range is a mean over photon energy. The dip is the lowest clear local minimum from 390 to 750 nm, and its place is only rough.", "r²SCAN puts the filled d bands of Au too high, so any transitions from them begin too low, in a true metal by some tenths of an eV.", "The lowest plasmon is taken as the first energy at which ε₁ rises through zero with an ε₂ under 2, or under 5 if that zero is sharp. The strongest peak of energy loss can lie far higher. Over 8 eV ε₁ often grazes zero, so the plasmon can be many eV wide, and another zero could have counted. Its energy hasn't been tested against measurement."], "caution": "The crystal's structure or ground state is in some doubt; see the notes after the results.", "structure": {"cell": {"a": 21.61, "b": 4.516, "c": 7.751}, "sites": [["Ca", "4c", 0.0008, 0.25, 0.2174], ["Ca", "4c", 0.1663, 0.25, 0.2923], ["Ca", "4c", 0.3328, 0.25, 0.2084], ["Au", "4c", 0.0942, 0.25, 0.9175], ["Au", "4c", 0.2383, 0.25, 0.9136], ["Au", "4c", 0.432, 0.25, 0.9172], ["Ge", "4c", 0.0693, 0.25, 0.5913], ["Ge", "4c", 0.2718, 0.25, 0.5836], ["Ge", "4c", 0.3962, 0.25, 0.5867]], "relaxed_in": "r²SCAN", "starting_structure": "a measured one from the Crystallography Open Database"}, "values": {"unscreened_plasma_energy_of_free_electrons_eV": 2.76, "least_unscreened_plasma_energy_over_polarisations_eV": 1.56, "polarisation_of_plasmon_and_onset": "along b", "lowest_plasmon_eV": 12.97, "interband_onset_eV": null, "reflectance_percent": {"450 nm": 50, "550 nm": 47, "633 nm": 42, "650 nm": 42}, "permittivity_at_633_nm": {"ε1": 7.8, "ε2": 14}, "dip_in_reflectance": {"wavelength_nm": 650, "reflectance_percent": 42}, "interband_ε2": {"0.5 eV": 17, "0.75 eV": 21, "1 eV": 23, "1.25 eV": 26, "1.5 eV": 17, "2 eV": 14, "3 eV": 16, "5 eV": 6.4}, "colour_CIELAB": {"L*": 74, "a*": -2, "b*": -4, "C*": 5}, "sunlight_absorbed_by_an_opaque_piece_percent": 50, "daylight_through_a_10_nm_film_percent": 26, "width_of_hyperbolic_range_eV": 0.04, "absorption_of_a_small_sphere_in_water_um2_per_um3": {"400 to 700 nm": 13, "700 to 1350 nm": 6.3}, "mean_interband_ε2_from_800_to_2500_nm": 21}, "ground_state": {"method": "r²SCAN", "program": "dft", "energy_above_hull_meV_per_atom": 0, "magnetic_order": "none"}, "notes_on_the_results": {"notes": ["The free electrons' plasma energy is 2.76 eV (1.6 along a, 3.5 along b and 2.8 along c). The plasmon is given for light polarised along b, where the crystal conducts best. That polarisation's ε₁ first rises through zero at 0.76 eV, but with an ε₂ of 18 that is too damped to count as a plasmon. The lowest zero that is sharp, or has little loss, is the plasmon at 12.97 eV.", "Up to 8 eV, the mean ε₂ of the transitions between bands has local peaks of 26 at 1.2 eV and 18 at 2.3 eV. For light polarised along b, the ε₂ of the transitions between bands is already over 1 at 0.3 eV, the lowest energy that is looked at, so no onset is given. A clear window, in which it stays under 1 just above the plasmon, is looked for only where the plasmon lies under 5 eV.", "At 633 nm, depending on the polarisation, it reflects 47% along a, 40% along b and 38% along c, a contrast of 9 points.", "The absorption of a small sphere of it in water has no strong, clear peak between 0.5 and 5 eV, but rises to 82 μm² per μm³ by 5 eV. The sphere's plasmon needs ε₁ near −3.5 and a small ε₂.", "From 2.37 eV to 2.99 eV, ε₁ is negative for one polarisation and positive for another, and that is the widest of several such stretches. But to count as hyperbolic it has to be larger in size than ε₂ in both, and no such range is 0.05 eV wide. Within that stretch it comes nearest at 2.56 eV, where ε is −2.9 + 17i along a, 6.7 + 18i along b and 7.9 + 16i along c.", "The remaining notes are on the crystal's structure and ground state.", "Learned potentials relaxed some other structures of this formula and put them higher, and DFT didn't calculate them, so one may still be lower."]}, "run_times": {"this_property": ["r²SCAN single point with independent-particle optics (36 atoms, 80 k-points, 40-point k-mesh for the optics, 534 bands, k·p interpolation between the k-points): 4.8 min on 16 vCPUs (Intel Xeon)."]}}